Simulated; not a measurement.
{"formula": "AgCoS2", "space_group": "P6_3/mmc", "property": "orbital make-up of the electronic states", "method": {"name": "r²SCAN, with Löwdin's projections of the states", "program": "our DFT code", "known_error": "In our tests on 61 crystals, our DFT code and VASP agreed within 0.05 eV on a centre and 1 point on a share nine times in ten, but another choice of orbitals often changes a share by 10 to 60% of itself, and typically moves a centre by 0.1 eV, or by 0.3 for an early metal's d and 0.7 for a metal's p."}, "notes": ["Our DFT code projects the states on free atoms' orbitals, made orthogonal by Löwdin's method, and our own script averages over energy, so counts and shares are approximate.", "A shell's centre is the mean energy of the middle 80% of its filled states, over all its element's atoms, and its marks are the means around their 10% and 90% points. Its count includes its share of the bonds, so a formally empty shell has one too.", "Energies are from the valence-band top, and states are counted down to −12 eV, or −17 for S 3p. A shell may have gaps between its marks, so its centre is a mean and needn't be a level. Weight in a distant band can pull a mark far out, and the centre too.", "The shares of the highest filled and the lowest empty state are means over any states that are degenerate with them. Those within 0.3 eV can differ, since a flatter band nearby can outweigh that state.", "The rest of the states lies in shells that aren't named, such as most elements' outer s, or in no orbital, as between the atoms. Most metals' empty p shells aren't projected on, so their neighbours' counts and shares take in part of that weight.", "The remaining notes are on the crystal's structure and ground state.", "r²SCAN puts Cu's and Ag's filled d levels too high, so such a compound's gap is typically 0.6 to 1.1 eV too narrow, and can close."], "values": {"filled_shells": {"Ag 4d": {"electrons_per_atom": 9.8, "centre_eV": -4.16, "lower_mark_eV": -5.3, "upper_mark_eV": -3.0}, "Co 3d": {"electrons_per_atom": 7.6, "centre_eV": -1.81, "lower_mark_eV": -4.3, "upper_mark_eV": -0.6}, "S 3p": {"electrons_per_atom": 4.6, "centre_eV": -3.83, "lower_mark_eV": -6.4, "upper_mark_eV": -1.0}}, "shares_within_0.3_eV_of_the_valence_band_top_percent": {"S 3p": 69, "Co 3d": 27, "Ag 4d": 2, "the rest": 2}, "shares_within_0.3_eV_of_the_conduction_band_bottom_percent": {"Co 3d": 53, "S 3p": 17, "Ag 4d": 2, "the rest": 28}, "shares_of_the_highest_filled_state_percent": {"S 3p": 89, "Ag 4d": 4, "Co 3d": 4, "the rest": 2}, "shares_of_the_lowest_empty_state_percent": {"Co 3d": 58, "S 3p": 9, "Ag 4d": 3, "the rest": 30}}, "structure": {"cell": {"a": 3.348, "c": 14.136}, "sites": [["Ag", "2c", "1/3", "2/3", 0.25], ["Co", "2a", 0, 0, 0], ["S", "4f", "1/3", "2/3", 0.0813]], "relaxed_in": "r²SCAN", "starting_structure": "a calculated one from the Alexandria database"}, "ground_state": {"method": "r²SCAN", "program": "our DFT code", "energy_above_hull_meV_per_atom": 0, "magnetic_order": "none"}, "run_times": {"this_property": ["Our DFT code, r²SCAN single point with density of states (8 atoms, 300 k-points, 1,444-point k-mesh for the density of states): 10 s on 16 vCPUs (AMD EPYC)."]}}